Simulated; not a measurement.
{"formula": "MgInCrS4", "space_group": "Imma", "property": "magnetic ordering temperature, exchange couplings and magnons", "method": {"name": "r²SCAN fit to collinear orders' energies, with a classical Monte Carlo", "program": "The DFT code and UppASD 6.0.2", "known_error": "On insulators in our tests, it came within a quarter of the measured ordering temperature for 8 of 17, and was mostly too high."}, "notes": ["The couplings are from the energies of collinear orders, with the relaxed crystal held. 14 runs were made, in cells of up to 28 atoms. The k-meshes have 18 to 27 points.", "The magnons are from linear spin-wave theory without anisotropy.", "The Curie–Weiss temperature is much rougher than an ordering temperature, and can have the wrong sign where couplings compete.", "A coupling's neighbours are the number of such pairs that an atom of its first site has, on average.", "With the same couplings, quantum spins S would have mean-field and Curie–Weiss temperatures (S + 1)/S times as large as these classical ones.", "For Cr, Mn, Fe and Ni, r²SCAN's couplings are about 1.2 to 2.2 times too strong (judging by Alaei et al., arXiv:2504.15764). Classical spins order too low, which partly hides that in the temperature.", "The remaining notes are on the crystal's structure and ground state.", "r²SCAN can choose the wrong magnetic order, or give one to a crystal that really has none."], "caution": "The crystal's structure or ground state is in some doubt; see the notes after the results.", "values": {"neel_temperature_K": 60, "mean_field_temperature_K": 110, "curie_weiss_temperature_K": 44, "model_keeps_the_order": true, "magnon_bandwidth_meV": 37, "fastest_magnon_speed_km_per_s": 4.6, "slowest_magnon_speed_km_per_s": 2.7, "mean_spins_with_what_they_induce_μB": {"Cr": 3.0}, "chief_couplings": [{"pair": "Cr–Cr", "distance_Å": 3.67, "neighbours": 2, "spins": "parallel", "J_meV": 11.7}, {"pair": "Cr–Cr", "distance_Å": 6.47, "neighbours": 4, "spins": "opposed", "J_meV": -1.2}, {"pair": "Cr–Cr", "distance_Å": 7.33, "neighbours": 2, "spins": "parallel", "J_meV": -1.3}, {"pair": "Cr–Cr", "distance_Å": 7.44, "neighbours": 4, "spins": "opposed", "J_meV": -0.7}, {"pair": "Cr–Cr", "distance_Å": 7.44, "neighbours": 6, "spins": "67% opposed", "J_meV": -0.3}]}, "structure": {"cell": {"a": 7.335, "b": 7.45, "c": 10.584}, "sites": [["Mg", "4e", 0, 0.25, 0.6246], ["In", "4a", 0, 0, 0], ["Cr", "4c", 0.25, 0.25, 0.25], ["S", "8h", 0, 0.0291, 0.2478], ["S", "8i", 0.2428, 0.25, 0.0199]], "relaxed_in": "r²SCAN", "starting_structure": "a calculated one from the Materials Project"}, "ground_state": {"method": "r²SCAN", "program": "dft", "energy_above_hull_meV_per_atom": 24, "magnetic_order": "antiferromagnetic"}, "notes_on_the_results": {"notes": ["They are fitted to E = −Σ J e·e over pairs of unit vectors, so a positive J favours parallel spins. There are 6 couplings, out to 7.5 Å, which take in those of longer bonds. The fit misses the energies by 0.23 meV per spin, where those energies span 28 meV per spin.", "All of one atom's couplings add up to: Cr +28.5 meV. In such a sum each counts as positive where it favours this order. In the model, parallel spins lie 8.5 meV per spin above this order, with the structure held.", "In the model this order is stable against every small turn, so no spiral, canting or other order lies lower.", "The remaining notes are on the crystal's structure and ground state.", "Without a U, the gap in r²SCAN of a compound with moments on an open d shell can be several times too narrow."]}, "run_times": {"this_property": ["r²SCAN single point, 12 runs (28 atoms, spin-polarised): from 10 s (3×3×3 k-mesh) to 14 s (18 k-points) on 16 vCPUs (AMD EPYC), summing to 2.4 min.", "r²SCAN single point, 2 runs (14 atoms, 3×3×3 k-mesh, spin-polarised): 14 to 15 s each on 4 vCPUs (AMD EPYC).", "UppASD, classical Heisenberg Monte Carlo temperature scan with the model's ground state and spin waves (4 spins and 36 couplings per cell, supercells of some thousands of spins): 36 s on 16 vCPUs (AMD EPYC).", "Together these used 50 vCPU-minutes."]}}